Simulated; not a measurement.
{"formula": "BaHgSnS4", "space_group": "Ama2", "property": "Bader charges", "method": {"name": "r²SCAN+rVV10, with Bader's analysis of the density", "program": "our DFT code", "known_error": "In our tests on over 100 crystals, our DFT code's and VASP's mean charges of an element differed by 0.01 e in the median, and by about 0.3 e at most, in perchlorates, where our DFT code's match a calculation with all the electrons."}, "notes": ["Sites are numbered by element in the order of the structure's list, and are given only where an element's atoms differ by 0.05 e or more.", "A Bader charge is not an oxidation state: in a salt it's usually smaller, and in an alloy it also counts how the atoms share the space.", "Our own script averages the atoms' charges, and gives any maximum of the density on a bond between two like atoms of a non-metal or metalloid to those atoms.", "The values leave out spin–orbit coupling.", "The remaining notes are on the crystal's structure and ground state.", "A measured crystal that otherwise matches it is reported with a distortion to a lower symmetry, which the calculated one lacks.", "The gap in r²SCAN+rVV10 is typically 20 to 30% too narrow, by our tests."], "structure": {"cell": {"a": 10.829, "b": 10.831, "c": 6.663}, "sites": [["Ba", "4a", 0, 0, 0], ["Hg", "4b", 0.25, 0.1749, 0.45], ["Sn", "4b", 0.25, 0.2875, 0.9853], ["S", "4b", 0.25, 0.0959, 0.7913], ["S", "4b", 0.25, 0.4477, 0.747], ["S", "8c", 0.079, 0.2658, 0.2151]], "relaxed_in": "r²SCAN+rVV10", "starting_structure": "a calculated one from the Materials Project"}, "values": {"mean_charges_e": {"Ba": 1.54, "Hg": 0.59, "Sn": 1.6, "S": -0.93}, "charges_of_unlike_sites_e": {"S1": -0.88, "S2": -0.99, "S3": -0.93}, "mean_basin_volumes_Å3": {"Ba": 27.0, "Hg": 24.6, "Sn": 17.7, "S": 30.8}}, "ground_state": {"method": "r²SCAN+rVV10", "program": "our DFT code", "energy_above_hull_meV_per_atom": 4, "magnetic_order": "none"}, "run_times": {"this_property": ["Our DFT code, r²SCAN+rVV10 single point with Bader charges (14 atoms, 108 k-points): 45 s on 4 vCPUs (AMD EPYC)."]}}